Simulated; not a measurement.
{"formula": "K2BaZn2S4", "space_group": "C2/m", "property": "refractive index and optical absorption", "method": {"name": "r²SCAN+rVV10 by independent particles, moved to HSE06's gap, without excitons, local fields, phonons or spin–orbit coupling", "program": "dft", "known_error": "In our tests on 54 crystals with direct gaps over 1.2 eV, it missed the refractive index measured below the gap by 3% on average, while Abbe numbers were about a quarter too high, and absorption near the edge was often only half the measured."}, "notes": ["The onsets share the error of HSE06's gap. In our tests on 150 semiconductors to which it gave 1 to 4 eV, HSE06 missed the measured gap by 0.3 eV on average, and was up to about 1 eV too narrow in ionic ones.", "The remaining notes are on the crystal's structure and ground state.", "The gap in r²SCAN+rVV10 is typically 20 to 30% too narrow, by our tests."], "values": {"refractive_index_at_long_wavelengths": 2.02, "electronic_permittivity": 4.09, "refractive_index_at_589_nm": 2.1, "refractive_index_at_589_nm_by_polarisation": {"nearly perpendicular to the ab plane": 2.06, "along b": 2.11, "at 7° from a": 2.13}, "birefringence_at_long_wavelengths": 0.058, "birefringence_at_589_nm": 0.065, "abbe_number": 18, "onset_of_direct_absorption_at_1_per_μm_eV": 3.4, "onset_above_band_gap_eV": 0.3, "onset_of_direct_absorption_at_10_per_μm_eV": 4.25, "direct_absorption_at_589_nm_per_μm": 0, "efficiency_of_an_ideal_solar_cell_0.5_μm_thick_by_direct_absorption_percent": 1.8}, "structure": {"cell": {"a": 16.427, "b": 4.058, "c": 8.485, "beta": 119.51}, "sites": [["K", "4i", 0.1166, 0, 0.5764], ["Ba", "2a", 0, 0, 0], ["Zn", "4i", 0.3289, 0, 0.0382], ["S", "4i", 0.2195, 0, 0.148], ["S", "4i", 0.4815, 0, 0.2557]], "relaxed_in": "r²SCAN+rVV10", "starting_structure": "a calculated one from the Alexandria database"}, "ground_state": {"method": "r²SCAN+rVV10", "program": "dft", "energy_above_hull_meV_per_atom": 55, "magnetic_order": "none"}, "notes_on_the_results": {"notes": ["Every transition is moved up by 0.69 eV, which makes the least direct gap 3.17 eV, as in HSE06. The band gap in HSE06 is 3.11 eV, and without phonons nothing is absorbed between the two.", "The transition across r²SCAN+rVV10's least direct gap, at Γ, is weak: its Kane energy 2|p|²/m is 0.58 eV, as a mean over polarisations. The first transition at that point whose mean Kane energy is 1 eV or more lies 0.22 eV higher.", "Some polarisation reaches 1 per μm at 3.24 eV, and at 3.69 eV all of them do, a spread of 0.45 eV. The first polarisation lies along b and the last nearly perpendicular to the bc plane, 90° apart.", "Up to 10 eV, the mean ε₂, smoothed by 0.1 eV, has a peak of 6.9 at 7.7 eV.", "Sunlight (AM1.5G) offers 1.3 mA/cm² above the band gap of 3.11 eV, of which a film 500 nm thick on a mirror, with no reflection at its front, absorbs 0.7 by direct transitions. With only the radiative loss of a perfect absorber with that gap, a film's efficiency would be 1.8%."]}, "run_times": {"this_property": ["HSE06 single point with band energies (9 atoms, 48 k-points, bands at 3 k-points): 20 s on 16 vCPUs (Intel Xeon).", "r²SCAN+rVV10 single point with independent-particle optics (9 atoms, 64 k-points, 32-point k-mesh for the optics, 88 bands, k·p interpolation between the k-points): 70 s on 4 vCPUs (Intel Xeon).", "r²SCAN+rVV10 single point with independent-particle optics (9 atoms, 64 k-points, 1 k-point for the optics, 22 empty bands): 37 s on 4 vCPUs (Intel Xeon).", "Together these used 12 vCPU-minutes."]}}